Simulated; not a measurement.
{"formula": "CoAlCr4S8", "space_group": "F-43m", "property": "band gap", "method": {"name": "HSE06, without phonons or spin–orbit coupling", "program": "dft", "known_error": "In our tests on 44 magnetic insulators of 3d metals, HSE06 missed the measured gap, mostly an edge of absorption, by 0.7 eV on average, and was usually too wide."}, "notes": ["Whether the gap is direct is judged in the zone of the magnetic cell, which is twice as large as the crystal's primitive cell and folds its bands.", "HSE06 can open a false gap in a magnetic chalcogenide, pnictide or intermetallic compound of V, Cr, Fe, Co or Ni that is really a metal, or make a real gap far too wide: in one of our tests three times the measured one.", "The remaining notes are on the crystal's structure and ground state.", "r²SCAN's large moments can open a gap in a chalcogenide or pnictide of Fe, Co or Ni that is really a metal, as FeSe is, though a real gap may also be over twice as wide.", "r²SCAN can choose the wrong magnetic order, or give one to a crystal that really has none."], "caution": "The crystal's structure or ground state is in some doubt; see the notes after the results.", "values": {"band_gap_eV": 1.28, "gap_type": "indirect", "least_direct_gap_eV": 1.36}, "structure": {"cell": {"a": 9.939}, "sites": [["Co", "4a", 0, 0, 0], ["Al", "4c", 0.25, 0.25, 0.25], ["Cr", "16e", 0.6282, 0.6282, 0.6282], ["S", "16e", 0.382, 0.382, 0.382], ["S", "16e", 0.8673, 0.8673, 0.8673]], "relaxed_in": "r²SCAN", "starting_structure": "a guess, made by putting other elements into another crystal's structure, and relaxing or resizing it with learned potentials"}, "ground_state": {"method": "r²SCAN", "program": "dft", "energy_above_hull_meV_per_atom": 0, "band_gap_eV": 0.7, "magnetic_order": "antiferromagnetic"}, "notes_on_the_results": {"notes": ["The remaining notes are on the crystal's structure and ground state.", "In its magnetic order, a distortion strains the crystal by up to 0.5% and shifts atoms by up to 0.06 Å, which is averaged out in the structure that is given."]}, "run_times": {"this_property": ["HSE06 single point with band energies (28 atoms, 25 k-points, bands at 4 k-points, spin-polarised): 2.6 min on 16 vCPUs (AMD EPYC)."]}}